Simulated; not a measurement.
{"material": "amorphous Ni₇₂Pt₂₈", "nominal_atomic_percent": {"Ni": 72.0, "Pt": 28.0}, "how_its_cells_were_made": "The learned potential PET-MAD-S 1.6 cooled 6 melts of about 100 atoms (starting temperature 1500 to 1600 K) at 12 to 36 K/ps, with its pressure corrected to DFT's, to 45% of their starting temperature, and then to 300 K in a few ps. VASP, in r²SCAN at one k-point, with collinear spin from a ferromagnetic start, then relaxed each glass's atoms and volume at 0 K. So fast a quench leaves more disorder than a real glass has, and the composition may really crystallise or unmix.", "cell": "Number 3 of 3. One cell's values scatter about the glass's.", "atoms_in_the_cell": {"Ni": 72, "Pt": 28}, "structure": {"method": "A learned potential's quench, relaxed in r²SCAN by VASP.", "cubic_cell_side_angstrom": 10.706, "positions_angstrom": {"Ni": [[1.87, 3.17, 0.25], [4.79, 3.83, 7.28], [7.48, 6.3, 5.06], [5.6, 4.08, 9.66], [5.42, 6.53, 3.41], [1.68, 0.5, 7.39], [1.38, 8.97, 7.72], [9.02, 1.34, 4.58], [8.16, 3.93, 5.55], [1.45, 8.39, 0.58], [9.26, 4.26, 7.77], [8.12, 9.95, 3.39], [10.47, 3.65, 5.81], [2.62, 2.75, 6.81], [8.29, 7.16, 0.39], [4.02, 9.71, 4.27], [0.53, 1.37, 5.58], [0.46, 7.99, 4.51], [10.0, 8.81, 10.14], [0.46, 2.49, 8.01], [5.99, 10.45, 10.08], [0.67, 1.84, 2.41], [0.97, 4.32, 2.08], [7.78, 8.99, 9.37], [0.77, 6.9, 8.78], [3.7, 10.34, 8.6], [7.79, 9.41, 1.08], [3.16, 4.01, 9.12], [3.92, 4.4, 0.75], [6.79, 6.44, 9.4], [9.6, 6.17, 3.67], [0.05, 10.41, 1.09], [2.98, 2.62, 2.28], [9.1, 6.45, 8.89], [0.41, 1.45, 10.22], [5.32, 3.42, 2.44], [2.37, 0.82, 3.9], [7.18, 2.58, 3.78], [5.8, 10.17, 7.24], [9.81, 8.35, 7.72], [2.6, 1.7, 9.17], [5.04, 6.58, 5.92], [4.5, 6.24, 10.1], [4.22, 2.39, 4.41], [6.6, 0.81, 1.63], [2.24, 0.72, 1.01], [9.22, 5.21, 1.49], [7.18, 3.07, 8.18], [1.54, 10.16, 9.75], [8.09, 4.5, 10.02], [9.11, 2.4, 9.34], [7.51, 0.65, 8.38], [7.54, 7.41, 2.75], [1.91, 9.72, 5.34], [5.02, 1.68, 8.45], [8.89, 8.29, 4.9], [2.11, 5.8, 10.63], [3.19, 4.86, 5.69], [6.81, 1.98, 10.17], [9.02, 1.94, 6.87], [9.04, 1.12, 2.16], [10.02, 2.95, 0.87], [10.58, 6.66, 0.3], [7.48, 4.94, 3.19], [1.0, 5.53, 4.69], [2.82, 7.99, 9.41], [2.21, 9.39, 2.61], [5.99, 7.94, 0.37], [1.64, 7.09, 6.43], [8.7, 0.42, 10.57], [10.44, 9.85, 6.07], [4.22, 0.58, 2.39]], "Pt": [[9.64, 3.54, 3.44], [3.55, 6.13, 7.86], [1.23, 6.71, 2.43], [0.03, 4.52, 9.82], [6.32, 5.49, 1.04], [9.81, 6.26, 6.28], [3.87, 0.67, 6.2], [6.28, 8.55, 4.88], [5.64, 4.39, 4.85], [8.01, 10.36, 6.11], [5.26, 8.3, 8.79], [7.42, 7.84, 7.18], [3.73, 7.2, 1.56], [6.84, 5.27, 7.26], [1.75, 3.18, 4.39], [3.35, 4.99, 3.14], [10.04, 0.05, 8.41], [3.75, 8.63, 6.64], [6.36, 1.99, 6.19], [5.59, 9.16, 2.39], [3.8, 9.63, 0.35], [3.04, 7.42, 4.33], [4.42, 1.96, 0.24], [1.25, 4.79, 7.42], [6.05, 0.45, 4.13], [7.64, 3.1, 1.41], [0.02, 10.4, 3.63], [9.82, 8.3, 2.15]]}}, "density": {"method": "The volume that VASP's r²SCAN gave after the learned potential's quench.", "known_error": "Against 31 measured amorphous metals it was 3% high on average, and its root-mean-square error in a change was 9%.", "g_per_cm3": 13.1}}